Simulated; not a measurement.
{"formula": "NiSe4S2Br2", "space_group": "P-1", "property": "Bader charges", "method": {"name": "r²SCAN+rVV10, with Bader's analysis of the density", "program": "our DFT code", "known_error": "In our tests on over 100 crystals, our DFT code's and VASP's mean charges of an element differed by 0.01 e in the median, and by about 0.3 e at most, in perchlorates, where our DFT code's match a calculation with all the electrons."}, "notes": ["A Bader charge is not an oxidation state: in a salt it's usually smaller, and in an alloy it also counts how the atoms share the space.", "Our own script averages the atoms' charges, and gives any maximum of the density on a bond between two like atoms of a non-metal or metalloid to those atoms."], "caution": "The crystal's structure or ground state is in some doubt; see the notes after the results.", "values": {"mean_charges_e": {"Ni": 0.56, "Se": 0.18, "S": -0.21, "Br": -0.44}, "mean_basin_volumes_Å3": {"Ni": 13.2, "Se": 24.6, "S": 25.1, "Br": 31.2}}, "structure": {"cell": {"a": 4.306, "b": 7.38, "c": 7.823, "alpha": 65.8, "beta": 86.45, "gamma": 81.07}, "sites": [["Ni", "1a", 0, 0, 0], ["Se", "2i", 0.0632, 0.5267, 0.7525], ["Se", "2i", 0.1512, 0.7427, 0.281], ["S", "2i", 0.1641, 0.2208, 0.4893], ["Br", "2i", 0.394, 0.8363, 0.878]], "relaxed_in": "r²SCAN+rVV10", "starting_structure": "a calculated one, made by putting other elements into a structure from the Materials Project or the Crystallography Open Database and relaxing it with the learned potential PET-OMat"}, "ground_state": {"method": "r²SCAN+rVV10", "program": "our DFT code", "energy_above_hull_meV_per_atom": 95, "magnetic_order": "none"}, "notes_on_the_results": {"notes": ["The remaining notes are on the crystal's structure and ground state.", "At its size, the gap in r²SCAN+rVV10 is typically 20 to 40% too narrow, by our tests, and can be under half the real one."]}, "run_times": {"this_property": ["Our DFT code, r²SCAN+rVV10 single point with Bader charges (9 atoms, 180 k-points): 17 s on 16 vCPUs (Intel Xeon)."]}}